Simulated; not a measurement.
{"material": "amorphous TiZnO₃ on 4H-SiC", "family": "amorphous insulators on GaN and silicon carbide", "design": {"channel": "4H-SiC", "host": "Ti", "guest": "Zn", "share": 0.5, "nitrogen": 0}, "what": "one cell of amorphous TiZnO₃", "formula": "Ti23Zn23O69", "method": "Quenched from the melt with the learned potential PET-MAD, which also gave the vibrations, and relaxed with its cell in r²SCAN (our DFT code). The gap with vibrations is from one snapshot, so its difference from the gap at rest is noisy. A gap is at Γ. It passes over one filled level for every 20 anions, and up to as many empty ones that are spread over fewer than ten atoms. The optical permittivity is from r²SCAN in VASP.", "check_against_measurements": {"summary": "Barriers for holes were compared with 18 photoemission values from three groups, mostly of simple oxides on GaN. A change of insulator within one group's values was 0.63 eV off, against 1.03 eV for predicting no change, but among the metal oxides alone it was hardly better than predicting no change. Barriers for electrons failed the same check (1.6 eV off, no better than no change), and oxynitrides, the interface's own dipole and the other properties are unchecked.", "properties": {"barrier for holes": {"bar": "missed, with an error in a change of 0.63 eV, where 0.5 was allowed and predicting no change gives 1.03", "least_change_taken_as_resolved": "0.65 eV"}}, "failed": {"barrier for electrons": "an error in a change of 1.63 eV, against a bar of 0.50 and 1.60 for predicting no change"}}, "known_limit": "Against 12 measured cases on GaN and SiC, ten of this method's conduction edges were within about 0.8 eV, as often high as low. MgO's was about 3 eV too low, and that of an oxide of Al and Ti 1.5 eV too high. So a change in the barrier for electrons between insulators was no better than predicting none.", "caveats": ["By our own rule, a cell is partly crystallised if its cations' strongest Bragg peak is over half a perfect crystal's. Glassy ones have 0.15 to 0.4 of it, and some lie between.", "The hybrid's gaps of these glasses can miss those of real films by about 2 eV either way. Silica's is 9.9 eV against a measured 8.9 (Afanas'ev and Stesmans, 2000), and MgO's barriers on GaN are 2.3 eV for holes and 0.1 for electrons, against a measured 1.2 and 2.8 (Supardan and colleagues, 2019)."], "quench_ps": 15.0, "partly_crystallised": false, "density_g_cm3": 4.374, "optical_permittivity_zz": 4.454, "gap_ev": {"r2scan": 3.228, "hse06": 4.526, "dielectric_dependent_pbe0": 5.037, "dielectric_dependent_pbe0_with_vibrations": 4.715}, "cations": {"Ti": {"anions_around": 5.174, "median_bond_angstrom": 1.901}, "Zn": {"anions_around": 4.435, "median_bond_angstrom": 2.0}}, "largest_force_left_ev_angstrom": 0.052, "structure_from_learned_potential": {"lattice_angstrom": [[11.203, 0.0, 0.0], [0.0, 11.203, 0.0], [0.0, 0.0, 11.203]], "sites_fractional": [["O", 0.2321, 0.9404, 0.8577], ["Zn", 0.8512, 0.8451, 0.8399], ["Zn", 0.0966, 0.9889, 0.7418], ["O", 0.8444, 0.0031, 0.8965], ["O", 0.7342, 0.5812, 0.1394], ["O", 0.9074, 0.8825, 0.1457], ["O", 0.0154, 0.5403, 0.4008], ["Ti", 0.8257, 0.7424, 0.1295], ["O", 0.3353, 0.0074, 0.1668], ["O", 0.3714, 0.4811, 0.0792], ["O", 0.6784, 0.8458, 0.1174], ["O", 0.1795, 0.2636, 0.1343], ["O", 0.5422, 0.6614, 0.9803], ["O", 0.1873, 0.6392, 0.7841], ["O", 0.4904, 0.9092, 0.9298], ["Zn", 0.393, 0.9275, 0.7838], ["Zn", 0.3247, 0.6328, 0.2008], ["O", 0.9083, 0.5929, 0.7296], ["O", 0.4659, 0.0993, 0.7848], ["Zn", 0.0527, 0.5286, 0.2219], ["Ti", 0.514, 0.8232, 0.5625], ["Ti", 0.0686, 0.8181, 0.1758], ["Zn", 0.1919, 0.5529, 0.4378], ["Zn", 0.3072, 0.6669, 0.6554], ["Ti", 0.6934, 0.3657, 0.8339], ["O", 0.7998, 0.4916, 0.5387], ["Ti", 0.0631, 0.3265, 0.0341], ["Ti", 0.8602, 0.5779, 0.4076], ["Ti", 0.1981, 0.4742, 0.8047], ["O", 0.4157, 0.7794, 0.1579], ["O", 0.1591, 0.6945, 0.5426], ["O", 0.8869, 0.9765, 0.5329], ["O", 0.7669, 0.2062, 0.4769], ["O", 0.8721, 0.716, 0.5308], ["O", 0.4457, 0.2313, 0.0331], ["Ti", 0.7851, 0.4335, 0.1332], ["O", 0.4491, 0.756, 0.7102], ["O", 0.7502, 0.1029, 0.6997], ["O", 0.2134, 0.1219, 0.6695], ["Zn", 0.8351, 0.5773, 0.8856], ["O", 0.2188, 0.5089, 0.2708], ["Ti", 0.4504, 0.4238, 0.6231], ["O", 0.0053, 0.8522, 0.3607], ["O", 0.4258, 0.2752, 0.2729], ["Ti", 0.535, 0.8087, 0.0414], ["O", 0.8404, 0.7233, 0.9682], ["O", 0.6352, 0.3605, 0.144], ["O", 0.5472, 0.4422, 0.4827], ["Zn", 0.2121, 0.1201, 0.2449], ["Ti", 0.6259, 0.0502, 0.4188], ["Ti", 0.8691, 0.1214, 0.5968], ["Ti", 0.148, 0.8214, 0.4338], ["O", 0.9744, 0.2735, 0.53], ["O", 0.7337, 0.7801, 0.7326], ["O", 0.1081, 0.4139, 0.6857], ["Zn", 0.1418, 0.7784, 0.8773], ["O", 0.962, 0.4093, 0.1328], ["Ti", 0.8518, 0.8546, 0.4234], ["Zn", 0.5234, 0.6193, 0.8143], ["O", 0.2904, 0.3307, 0.8531], ["O", 0.2526, 0.1499, 0.4142], ["Zn", 0.5535, 0.5361, 0.1099], ["Zn", 0.3402, 0.2052, 0.748], ["O", 0.7614, 0.9608, 0.3325], ["O", 0.7909, 0.4309, 0.9621], ["Zn", 0.6876, 0.3552, 0.5413], ["Ti", 0.2637, 0.031, 0.5328], ["O", 0.3502, 0.3079, 0.5935], ["O", 0.535, 0.1517, 0.5075], ["O", 0.11, 0.9999, 0.1608], ["O", 0.1335, 0.9344, 0.5612], ["O", 0.8046, 0.7117, 0.321], ["Zn", 0.1, 0.2452, 0.6456], ["O", 0.983, 0.6734, 0.1646], ["Ti", 0.5483, 0.2234, 0.1764], ["O", 0.8261, 0.3263, 0.7452], ["Zn", 0.4018, 0.2379, 0.4379], ["O", 0.3842, 0.5156, 0.7473], ["O", 0.5462, 0.4238, 0.9123], ["Zn", 0.5868, 0.1466, 0.6743], ["O", 0.4384, 0.764, 0.4291], ["O", 0.6761, 0.5447, 0.7628], ["O", 0.5782, 0.0667, 0.0988], ["Zn", 0.9664, 0.0816, 0.1517], ["O", 0.6097, 0.67, 0.5408], ["Zn", 0.2993, 0.3711, 0.2039], ["O", 0.4873, 0.5752, 0.2721], ["O", 0.27, 0.9275, 0.3925], ["Ti", 0.4088, 0.3703, 0.9643], ["O", 0.1586, 0.7944, 0.0443], ["Zn", 0.2386, 0.9616, 0.0295], ["O", 0.6895, 0.2119, 0.8964], ["O", 0.9794, 0.1263, 0.7267], ["O", 0.0143, 0.8362, 0.7728], ["O", 0.3548, 0.5512, 0.5142], ["O", 0.5119, 0.9761, 0.3295], ["Ti", 0.7162, 0.0147, 0.1724], ["Ti", 0.8495, 0.1491, 0.8571], ["Zn", 0.5455, 0.0989, 0.9359], ["Ti", 0.8896, 0.2858, 0.3874], ["O", 0.1963, 0.7541, 0.281], ["Ti", 0.384, 0.8981, 0.2736], ["O", 0.1115, 0.4538, 0.9395], ["O", 0.5823, 0.3311, 0.6886], ["Zn", 0.9296, 0.433, 0.6589], ["O", 0.8123, 0.1127, 0.1024], ["O", 0.6553, 0.1526, 0.2808], ["O", 0.6374, 0.9226, 0.5311], ["Zn", 0.0178, 0.7079, 0.657], ["Ti", 0.7477, 0.6504, 0.6516], ["O", 0.8205, 0.4261, 0.314], ["O", 0.393, 0.9494, 0.5969], ["Ti", 0.4957, 0.5973, 0.4284], ["O", 0.9798, 0.2158, 0.9569], ["O", 0.961, 0.1928, 0.2915]]}, "structure_after_r2scan": {"lattice_angstrom": [[11.435, 0.32, -0.207], [0.32, 11.084, 0.206], [-0.207, 0.206, 11.124]], "sites_fractional": [["O", 0.2375, 0.9248, 0.8638], ["Zn", 0.8624, 0.8376, 0.836], ["Zn", 0.1023, 0.9765, 0.7469], ["O", 0.8568, 0.9909, 0.9027], ["O", 0.7396, 0.5842, 0.1441], ["O", 0.9118, 0.8765, 0.1468], ["O", 0.0247, 0.5356, 0.4036], ["Ti", 0.8303, 0.7411, 0.1287], ["O", 0.3234, 0.0224, 0.1683], ["O", 0.3614, 0.5, 0.0543], ["O", 0.6794, 0.8491, 0.123], ["O", 0.1724, 0.2662, 0.1301], ["O", 0.5416, 0.6729, 0.9851], ["O", 0.1976, 0.6192, 0.7939], ["O", 0.4956, 0.9221, 0.9281], ["Zn", 0.3927, 0.9375, 0.7832], ["Zn", 0.3102, 0.6487, 0.1758], ["O", 0.9188, 0.5916, 0.7414], ["O", 0.4629, 0.1142, 0.7789], ["Zn", 0.0578, 0.5155, 0.2275], ["Ti", 0.5157, 0.8285, 0.566], ["Ti", 0.0731, 0.8071, 0.1823], ["Zn", 0.2039, 0.5723, 0.4212], ["Zn", 0.3155, 0.6571, 0.6685], ["Ti", 0.6963, 0.3659, 0.8392], ["O", 0.8059, 0.4849, 0.5457], ["Ti", 0.0392, 0.3161, 0.0437], ["Ti", 0.8714, 0.5648, 0.4122], ["Ti", 0.1578, 0.4613, 0.8075], ["O", 0.4159, 0.8014, 0.1594], ["O", 0.1643, 0.6949, 0.5528], ["O", 0.8852, 0.9508, 0.5444], ["O", 0.7612, 0.1889, 0.478], ["O", 0.8798, 0.704, 0.5326], ["O", 0.4493, 0.2663, 0.0145], ["Ti", 0.7829, 0.4321, 0.1411], ["O", 0.4508, 0.758, 0.7104], ["O", 0.7521, 0.0984, 0.7031], ["O", 0.2154, 0.1278, 0.6693], ["Zn", 0.8454, 0.5679, 0.8945], ["O", 0.224, 0.509, 0.2588], ["Ti", 0.4623, 0.431, 0.6124], ["O", 0.0088, 0.8527, 0.3615], ["O", 0.4214, 0.2858, 0.2634], ["Ti", 0.535, 0.8188, 0.0476], ["O", 0.8385, 0.7183, 0.9693], ["O", 0.632, 0.373, 0.1518], ["O", 0.5594, 0.4544, 0.4768], ["Zn", 0.1917, 0.1175, 0.2407], ["Ti", 0.6225, 0.0632, 0.4254], ["Ti", 0.8689, 0.0987, 0.5997], ["Ti", 0.1507, 0.8282, 0.4436], ["O", 0.9705, 0.2257, 0.5134], ["O", 0.7432, 0.7854, 0.7262], ["O", 0.0886, 0.4018, 0.6747], ["Zn", 0.1565, 0.7614, 0.8905], ["O", 0.9571, 0.4079, 0.1478], ["Ti", 0.8588, 0.8447, 0.4177], ["Zn", 0.5441, 0.6264, 0.8169], ["O", 0.2816, 0.3511, 0.8404], ["O", 0.2476, 0.1592, 0.4074], ["Zn", 0.5531, 0.5414, 0.1123], ["Zn", 0.3349, 0.2243, 0.7336], ["O", 0.7527, 0.9553, 0.3425], ["O", 0.7978, 0.4217, 0.9729], ["Zn", 0.6955, 0.3528, 0.5363], ["Ti", 0.2578, 0.0399, 0.531], ["O", 0.3564, 0.3242, 0.5836], ["O", 0.5331, 0.1702, 0.5047], ["O", 0.1052, 0.9827, 0.1502], ["O", 0.1347, 0.9417, 0.5664], ["O", 0.8172, 0.7053, 0.3209], ["Zn", 0.0816, 0.2338, 0.6446], ["O", 0.9896, 0.6681, 0.1643], ["Ti", 0.5403, 0.2382, 0.1701], ["O", 0.8323, 0.3171, 0.7618], ["Zn", 0.389, 0.2465, 0.4285], ["O", 0.4217, 0.5135, 0.7474], ["O", 0.5649, 0.4437, 0.9204], ["Zn", 0.5885, 0.1483, 0.6761], ["O", 0.4455, 0.7813, 0.4231], ["O", 0.6948, 0.549, 0.7676], ["O", 0.5577, 0.0772, 0.1026], ["Zn", 0.9518, 0.0602, 0.1217], ["O", 0.6151, 0.6787, 0.541], ["Zn", 0.2946, 0.3767, 0.1732], ["O", 0.4785, 0.5872, 0.2635], ["O", 0.2626, 0.9327, 0.3908], ["Ti", 0.4145, 0.409, 0.9334], ["O", 0.1816, 0.7652, 0.0627], ["Zn", 0.2393, 0.9497, 0.036], ["O", 0.6877, 0.2089, 0.8967], ["O", 0.979, 0.1124, 0.7324], ["O", 0.0259, 0.823, 0.782], ["O", 0.3665, 0.5679, 0.5083], ["O", 0.5091, 0.995, 0.3304], ["Ti", 0.697, 0.0168, 0.1796], ["Ti", 0.8466, 0.14, 0.8593], ["Zn", 0.5386, 0.1127, 0.9343], ["Ti", 0.8816, 0.2518, 0.3749], ["O", 0.195, 0.7425, 0.3002], ["Ti", 0.3875, 0.9135, 0.2804], ["O", 0.0672, 0.4381, 0.9336], ["O", 0.595, 0.3361, 0.6878], ["Zn", 0.9189, 0.4308, 0.677], ["O", 0.7896, 0.0987, 0.099], ["O", 0.6517, 0.1615, 0.2794], ["O", 0.6227, 0.9391, 0.5463], ["Zn", 0.0223, 0.7025, 0.6599], ["Ti", 0.7549, 0.6536, 0.6501], ["O", 0.8254, 0.4119, 0.3249], ["O", 0.3896, 0.9596, 0.5975], ["Ti", 0.498, 0.6104, 0.4199], ["O", 0.968, 0.1923, 0.9774], ["O", 0.9535, 0.1709, 0.2685]]}, "run_times": ["r²SCAN and HSE06 on the channel's crystal in our DFT code (8 atoms): 8 s on 16 vCPUs (Intel Xeon).", "melt, quench and vibrations of the glass with PET-MAD, 6 runs (115 atoms): 2,276 to 3,147 s each on 4 vCPUs (AMD EPYC).", "r²SCAN relaxation of the glass in our DFT code, 6 runs (115 atoms): 285 to 706 s each on 16 vCPUs (AMD EPYC, Intel Xeon).", "levels of the glass in our DFT code, once with HSE06 and twice with dielectric-dependent PBE0, 6 runs (115 atoms): 351 to 687 s each on 16 vCPUs (AMD EPYC, Intel Xeon).", "melt and quench of the insulator on the channel with PET-MAD, 10 runs (290 atoms): 1,409 to 2,387 s each on 16 vCPUs (AMD EPYC).", "r²SCAN relaxation of the stack in our DFT code, 10 runs (386 atoms): 300 to 532 s each on 16 vCPUs (AMD EPYC, Intel Xeon)."]}